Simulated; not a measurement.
{"formula": "LaV3O9", "space_group": "P2_1/m", "property": "point defect", "of": {"defect": "O vacancy", "site": ["O", "2e", 0.0654, 0.25, 0.3532]}, "method": {"name": "HSE06 supercell at one k-point, with the atoms held where r²SCAN left them after a search in PBEsol, and corrected for its size", "program": "VASP 6.6.1, with our DFT code for the band gap and the permittivities, and pydefect 0.10.1 for the correction", "known_error": "Seven anion vacancies' levels were 0.5 eV from measured ones on average."}, "notes": ["In such a compound of V, HSE06's gap may be too wide as well as too narrow, and the levels' depths err with it.", "The remaining notes are on the crystal's structure and ground state.", "In our tests on thirteen oxides of pentavalent V, the gap in r²SCAN was from 13% narrower than the measured one to 30% wider, and more often wider."], "caution": "Some of these results are doubtful; see the notes after them.", "values": {"host_band_gap_eV": 4.2, "stable_charges": [2, 1, 0], "further_charges_may_be_stable": true, "transition_levels": [{"charges": "+2/+1", "above_valence_band_eV": 2.13, "below_conduction_band_eV": 2.07}, {"charges": "+1/0", "above_valence_band_eV": 3.52, "below_conduction_band_eV": 0.68}]}, "structure": {"cell": {"a": 4.974, "b": 9.489, "c": 7.44, "beta": 100.25}, "sites": [["La", "2e", 0.0784, 0.25, 0.0009], ["V", "2e", 0.7358, 0.25, 0.3487], ["V", "4f", 0.4441, 0.5725, 0.3011], ["O", "2e", 0.0654, 0.25, 0.3532], ["O", "2e", 0.6141, 0.25, 0.125], ["O", "2e", 0.7165, 0.25, 0.723], ["O", "4f", 0.2227, 0.0089, 0.1442], ["O", "4f", 0.2817, 0.1096, 0.7815], ["O", "4f", 0.3883, 0.5926, 0.5598]], "relaxed_in": "r²SCAN", "starting_structure": "a calculated one from the Materials Project"}, "ground_state": {"method": "r²SCAN", "program": "our DFT code", "energy_above_hull_meV_per_atom": 14, "magnetic_order": "none"}, "notes_on_the_results": {"notes": ["Charges from +2 to −2 were calculated, in a supercell of 78 atoms whose images lie 9.5 Å apart. There, at one mean-value k-point, away from Γ, VASP relaxed 13 defect structures with PBEsol, and then, with r²SCAN, the best at each charge that the defect held. A relaxation stops, often at its first step in the second functional, once it is predicted to gain under 4 meV more in the first or 8 meV in the second, and that gain is counted. One that runs out of steps may have up to 50 meV left. The size correction (after Kumagai and Oba) uses a static permittivity of 10 to 20 by axis. Of three sites it is on the one that is lowest at a charge of +2, by 0.52 and 1.39 eV in PBEsol. Its other charges were started only there, and on another site its levels may differ. Of the six sites that O has, only three were calculated.", "VASP then ran HSE06 on three of the defect's structures and on the perfect cell, with the atoms held. Those are the states that were stable in r²SCAN or might become so, and the hybrid hasn't tested any other charge. The valence-band top is the perfect cell's highest level, moved by r²SCAN's step from its k-point to the true top, and the gap of 4.2 eV is HSE06's by our DFT code.", "As the Fermi level rises through the gap, the defect's charge seems to go from +2 to +1, then 0. (+2/+1) lies 2.13 eV above the valence-band top and 2.07 eV below the conduction-band bottom. (+1/0) lies 3.52 eV above the valence-band top and 0.68 eV below the conduction-band bottom. No negative state was found to be stable in the gap.", "Counting from the valence-band top, the study from r²SCAN's energies, in the same gap, has (+2/+1) at 2.49 eV; (+1/0) at 3.56 eV.", "At a charge of +2, one O atom nearby moves 2.5 Å, into the empty site (so that the vacancy is then on that atom's site), and then has 1 V at 1.63 Å. At a charge of +1, with one unpaired electron and 81% of the atoms' spin on one V, one O atom nearby moves 2.5 Å, into the empty site (so that the vacancy is then on that atom's site), and then has 1 V at 1.64 Å. At a charge of 0, with two unpaired electrons and 77% of the atoms' spin on one V, one O atom nearby moves 2.3 Å, into the empty site (so that the vacancy is then on that atom's site), and then has 1 V at 1.68 Å and 1 La at 2.45 Å.", "At a charge of 0, HSE06 leaves a force of 1.4 eV/Å, net of any in the perfect cell, on an atom, so that state might gain up to some tenths of an eV by relaxing.", "Each charge's spin was chosen in PBEsol, at a k-point that splits degenerate levels, so a higher one may be the true one. At a charge of +2, +1 and 0 the vacancy has moved from the site that is named to a neighbouring one, which may be of another kind. Only the nearest neighbours are listed, so longer bonds may be left out.", "The study in r²SCAN has these doubts, which the hybrid hasn't tested. A separate search, for the crystal's neutral vacancies, which our DFT code relaxed from a learned potential's guesses, found this defect lower, with a formation energy at the valence-band top of 1.84 eV at a charge of 0, though perhaps on another site. So a stable charge or a level may be missing or wrong here."]}, "run_times": {"this_property": ["Our DFT code, r²SCAN single point (26 atoms, 24 k-points): 10 s on 4 vCPUs (AMD EPYC).", "Our DFT code, HSE06 single point with band energies (26 atoms, 24 k-points, bands at 3 k-points): 2.2 min on 16 vCPUs (AMD EPYC).", "Our DFT code, r²SCAN single point with band energies (26 atoms, 63 k-points, bands at 4 k-points): 9 s on 16 vCPUs (AMD EPYC).", "Our DFT code, r²SCAN DFPT Γ-point phonons, permittivity and Born charges with their ground state (26 atoms, 48 k-points, further k-points of its own for the field's response): 98 s on 16 vCPUs (AMD EPYC).", "pydefect, finite-size charge corrections, 15 runs: 2 to 3 s each on 4 vCPUs (AMD EPYC), summing to 38 s.", "Its runs, timed or not, include those on the perfect crystal, and the semilocal search for the defect's structures."]}}